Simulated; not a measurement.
{"material": "amorphous La₀.₉Ca₀.₁O₁.₄₅ on GaN", "family": "amorphous insulators on GaN and silicon carbide", "design": {"channel": "GaN", "host": "La", "guest": "Ca", "share": 0.1, "nitrogen": 0}, "what": "one periodic stack of amorphous La₀.₉Ca₀.₁O₁.₄₅ and GaN(0001), with two interfaces", "formula": "Ca4Ga120La36H18N120O67", "method": "Quenched from the melt with the learned potential PET-MAD, and partly relaxed in r²SCAN with the channel's inner planes held. The barriers use this stack's line-up, HSE06 edges for the channel, and dielectric-dependent PBE0 edges for the vibrating glass. The channel is two mirrored halves, whose backs are capped with hydrogen and face each other across a gap.", "check_against_measurements": {"summary": "Barriers for holes were compared with 18 photoemission values from three groups, mostly of simple oxides on GaN. A change of insulator within one group's values was 0.63 eV off, against 1.03 eV for predicting no change, but among the metal oxides alone it was hardly better than predicting no change. Barriers for electrons failed the same check (1.6 eV off, no better than no change), and oxynitrides, the interface's own dipole and the other properties are unchecked.", "properties": {"barrier for holes": {"bar": "missed, with an error in a change of 0.63 eV, where 0.5 was allowed and predicting no change gives 1.03", "least_change_taken_as_resolved": "0.65 eV"}}, "failed": {"barrier for electrons": "an error in a change of 1.63 eV, against a bar of 0.50 and 1.60 for predicting no change"}}, "known_limit": "Against 12 measured cases on GaN and SiC, ten of this method's conduction edges were within about 0.8 eV, as often high as low. MgO's was about 3 eV too low, and that of an oxide of Al and Ti 1.5 eV too high. So a change in the barrier for electrons between insulators was no better than predicting none.", "caveats": ["By our own rule, a cell is partly crystallised if its cations' strongest Bragg peak is over half a perfect crystal's. Glassy ones have 0.15 to 0.4 of it, and some lie between.", "The hybrid's gaps of these glasses can miss those of real films by about 2 eV either way. Silica's is 9.9 eV against a measured 8.9 (Afanas'ev and Stesmans, 2000), and MgO's barriers on GaN are 2.3 eV for holes and 0.1 for electrons, against a measured 1.2 and 2.8 (Supardan and colleagues, 2019)."], "against_photoemission": "This very pair wasn't compared. In the check's La₂O₃ on GaN, the barrier for holes is 0.97 eV below one group's measured value. This design may miss by another amount.", "quench_ps": 13.8, "partly_crystallised": false, "strongest_bragg_peak_of_the_cations": 0.299, "barriers_ev": {"electrons": 1.447, "holes": 0.158}, "r2scan_gap_at_one_k_point_ev": 2.058, "largest_force_left_ev_angstrom": 0.094, "structure_from_learned_potential": {"lattice_angstrom": [[9.567, 5.524, 0.0], [-9.567, 5.524, 0.0], [0.0, 0.0, 48.577]], "sites_fractional": [["Ga", 0.0053, 0.5066, 0.5784], ["Ga", 0.1654, 0.8364, 0.567], ["Ga", 0.0066, 0.0002, 0.5799], ["Ga", 0.1598, 0.3247, 0.5762], ["Ga", 0.3371, 0.6773, 0.5754], ["Ga", 0.3371, 0.1736, 0.5795], ["Ga", 0.4946, 0.5057, 0.5824], ["Ga", 0.6721, 0.8373, 0.5784], ["Ga", 0.4971, 0.0001, 0.5801], ["Ga", 0.6654, 0.3342, 0.5787], ["Ga", 0.8306, 0.6658, 0.5777], ["Ga", 0.8328, 0.1676, 0.5703], ["N", 0.1665, 0.6691, 0.5622], ["N", 0.3354, 0.0046, 0.5645], ["N", 0.1685, 0.1634, 0.5641], ["N", 0.3266, 0.5008, 0.5652], ["N", 0.5078, 0.8418, 0.5642], ["N", 0.5017, 0.3413, 0.566], ["N", 0.6634, 0.6668, 0.5655], ["N", 0.8412, 0.0035, 0.5648], ["N", 0.6631, 0.1651, 0.5648], ["N", 0.8347, 0.4996, 0.5651], ["N", 0.9958, 0.8326, 0.5632], ["N", 0.9982, 0.3372, 0.5637], ["Ga", 0.1665, 0.6643, 0.5223], ["Ga", 0.337, 0.0041, 0.5234], ["Ga", 0.1671, 0.1655, 0.5243], ["Ga", 0.3337, 0.4998, 0.5247], ["Ga", 0.5019, 0.8352, 0.5242], ["Ga", 0.5003, 0.3357, 0.5253], ["Ga", 0.6648, 0.6654, 0.525], ["Ga", 0.8343, 0.9984, 0.5238], ["Ga", 0.6644, 0.1667, 0.5237], ["Ga", 0.8334, 0.4998, 0.5247], ["Ga", 0.9963, 0.8331, 0.5228], ["Ga", 0.0016, 0.3355, 0.5232], ["N", 0.0, 0.5, 0.5109], ["N", 0.1667, 0.8333, 0.5109], ["N", 0.0, 0.0, 0.5109], ["N", 0.1667, 0.3333, 0.5109], ["N", 0.3333, 0.6667, 0.5109], ["N", 0.3333, 0.1667, 0.5109], ["N", 0.5, 0.5, 0.5109], ["N", 0.6667, 0.8333, 0.5109], ["N", 0.5, 0.0, 0.5109], ["N", 0.6667, 0.3333, 0.5109], ["N", 0.8333, 0.6667, 0.5109], ["N", 0.8333, 0.1667, 0.5109], ["Ga", 0.0, 0.5, 0.4707], ["Ga", 0.1667, 0.8333, 0.4707], ["Ga", 0.0, 0.0, 0.4707], ["Ga", 0.1667, 0.3333, 0.4707], ["Ga", 0.3333, 0.6667, 0.4707], ["Ga", 0.3333, 0.1667, 0.4707], ["Ga", 0.5, 0.5, 0.4707], ["Ga", 0.6667, 0.8333, 0.4707], ["Ga", 0.5, 0.0, 0.4707], ["Ga", 0.6667, 0.3333, 0.4707], ["Ga", 0.8333, 0.6667, 0.4707], ["Ga", 0.8333, 0.1667, 0.4707], ["N", 0.1667, 0.6667, 0.4575], ["N", 0.3333, 1.0, 0.4575], ["N", 0.1667, 0.1667, 0.4575], ["N", 0.3333, 0.5, 0.4575], ["N", 0.5, 0.8333, 0.4575], ["N", 0.5, 0.3333, 0.4575], ["N", 0.6667, 0.6667, 0.4575], ["N", 0.8333, 1.0, 0.4575], ["N", 0.6667, 0.1667, 0.4575], ["N", 0.8333, 0.5, 0.4575], ["N", 0.0, 0.8333, 0.4575], ["N", 1.0, 0.3333, 0.4575], ["Ga", 0.1667, 0.6667, 0.4172], ["Ga", 0.3333, 1.0, 0.4172], ["Ga", 0.1667, 0.1667, 0.4172], ["Ga", 0.3333, 0.5, 0.4172], ["Ga", 0.5, 0.8333, 0.4172], ["Ga", 0.5, 0.3333, 0.4172], ["Ga", 0.6667, 0.6667, 0.4172], ["Ga", 0.8333, 1.0, 0.4172], ["Ga", 0.6667, 0.1667, 0.4172], ["Ga", 0.8333, 0.5, 0.4172], ["Ga", 0.0, 0.8333, 0.4172], ["Ga", 1.0, 0.3333, 0.4172], ["N", 0.0, 0.5, 0.404], ["N", 0.1667, 0.8333, 0.404], ["N", 0.0, 0.0, 0.404], ["N", 0.1667, 0.3333, 0.404], ["N", 0.3333, 0.6667, 0.404], ["N", 0.3333, 0.1667, 0.404], ["N", 0.5, 0.5, 0.404], ["N", 0.6667, 0.8333, 0.404], ["N", 0.5, 0.0, 0.404], ["N", 0.6667, 0.3333, 0.404], ["N", 0.8333, 0.6667, 0.404], ["N", 0.8333, 0.1667, 0.404], ["Ga", 0.0, 0.5, 0.3637], ["Ga", 0.1667, 0.8333, 0.3637], ["Ga", 0.0, 0.0, 0.3637], ["Ga", 0.1667, 0.3333, 0.3637], ["Ga", 0.3333, 0.6667, 0.3637], ["Ga", 0.3333, 0.1667, 0.3637], ["Ga", 0.5, 0.5, 0.3637], ["Ga", 0.6667, 0.8333, 0.3637], ["Ga", 0.5, 0.0, 0.3637], ["Ga", 0.6667, 0.3333, 0.3637], ["Ga", 0.8333, 0.6667, 0.3637], ["Ga", 0.8333, 0.1667, 0.3637], ["N", 0.1667, 0.6667, 0.3505], ["N", 0.3333, 1.0, 0.3505], ["N", 0.1667, 0.1667, 0.3505], ["N", 0.3333, 0.5, 0.3505], ["N", 0.5, 0.8333, 0.3505], ["N", 0.5, 0.3333, 0.3505], ["N", 0.6667, 0.6667, 0.3505], ["N", 0.8333, 1.0, 0.3505], ["N", 0.6667, 0.1667, 0.3505], ["N", 0.8333, 0.5, 0.3505], ["N", 0.0, 0.8333, 0.3505], ["N", 1.0, 0.3333, 0.3505], ["H", 0.3333, 1.0, 0.3296], ["H", 0.1667, 0.1667, 0.3296], ["H", 0.3333, 0.5, 0.3296], ["H", 0.5, 0.8333, 0.3296], ["H", 0.6667, 0.6667, 0.3296], ["H", 0.6667, 0.1667, 0.3296], ["H", 0.8333, 0.5, 0.3296], ["H", 0.0, 0.8333, 0.3296], ["H", 1.0, 0.3333, 0.3296], ["Ga", 0.0077, 0.5003, 0.9967], ["Ga", 0.1645, 0.8272, 0.9997], ["Ga", 0.9864, 0.9843, 0.9984], ["Ga", 0.1775, 0.3361, 0.9986], ["Ga", 0.337, 0.6709, 0.9991], ["Ga", 0.3195, 0.1512, 0.9987], ["Ga", 0.5025, 0.5076, 0.9985], ["Ga", 0.6676, 0.8344, 0.0122], ["Ga", 0.5123, 0.004, 0.9984], ["Ga", 0.6671, 0.3328, 0.0001], ["Ga", 0.8352, 0.6658, 0.0112], ["Ga", 0.8422, 0.1717, 0.9992], ["N", 0.1683, 0.6642, 0.013], ["N", 0.3374, 0.9941, 0.012], ["N", 0.1557, 0.1564, 0.012], ["N", 0.3387, 0.5057, 0.0132], ["N", 0.5011, 0.8355, 0.0146], ["N", 0.4937, 0.3308, 0.0109], ["N", 0.6677, 0.6659, 0.0157], ["N", 0.8346, 0.0021, 0.0148], ["N", 0.6736, 0.1701, 0.0131], ["N", 0.8368, 0.4985, 0.0133], ["N", 0.0027, 0.8331, 0.0149], ["N", 0.0091, 0.3376, 0.0121], ["Ga", 0.1662, 0.6656, 0.0529], ["Ga", 0.3343, 0.9997, 0.0527], ["Ga", 0.1658, 0.1662, 0.0526], ["Ga", 0.3334, 0.5006, 0.0531], ["Ga", 0.4956, 0.8336, 0.0549], ["Ga", 0.4983, 0.3324, 0.0523], ["Ga", 0.6641, 0.6634, 0.0565], ["Ga", 0.8378, 0.0047, 0.055], ["Ga", 0.6674, 0.1663, 0.0532], ["Ga", 0.8344, 0.4957, 0.0544], ["Ga", 0.0041, 0.8372, 0.0551], ["Ga", 0.0023, 0.3348, 0.0525], ["N", 0.0, 0.5, 0.0666], ["N", 0.1667, 0.8333, 0.0666], ["N", 0.0, 0.0, 0.0666], ["N", 0.1667, 0.3333, 0.0666], ["N", 0.3333, 0.6667, 0.0666], ["N", 0.3333, 0.1667, 0.0666], ["N", 0.5, 0.5, 0.0666], ["N", 0.6667, 0.8333, 0.0666], ["N", 0.5, 0.0, 0.0666], ["N", 0.6667, 0.3333, 0.0666], ["N", 0.8333, 0.6667, 0.0666], ["N", 0.8333, 0.1667, 0.0666], ["Ga", 0.0, 0.5, 0.1069], ["Ga", 0.1667, 0.8333, 0.1069], ["Ga", 0.0, 0.0, 0.1069], ["Ga", 0.1667, 0.3333, 0.1069], ["Ga", 0.3333, 0.6667, 0.1069], ["Ga", 0.3333, 0.1667, 0.1069], ["Ga", 0.5, 0.5, 0.1069], ["Ga", 0.6667, 0.8333, 0.1069], ["Ga", 0.5, 0.0, 0.1069], ["Ga", 0.6667, 0.3333, 0.1069], ["Ga", 0.8333, 0.6667, 0.1069], ["Ga", 0.8333, 0.1667, 0.1069], ["N", 0.1667, 0.6667, 0.1201], ["N", 0.3333, 1.0, 0.1201], ["N", 0.1667, 0.1667, 0.1201], ["N", 0.3333, 0.5, 0.1201], ["N", 0.5, 0.8333, 0.1201], ["N", 0.5, 0.3333, 0.1201], ["N", 0.6667, 0.6667, 0.1201], ["N", 0.8333, 1.0, 0.1201], ["N", 0.6667, 0.1667, 0.1201], ["N", 0.8333, 0.5, 0.1201], ["N", 0.0, 0.8333, 0.1201], ["N", 1.0, 0.3333, 0.1201], ["Ga", 0.1667, 0.6667, 0.1604], ["Ga", 0.3333, 1.0, 0.1604], ["Ga", 0.1667, 0.1667, 0.1604], ["Ga", 0.3333, 0.5, 0.1604], ["Ga", 0.5, 0.8333, 0.1604], ["Ga", 0.5, 0.3333, 0.1604], ["Ga", 0.6667, 0.6667, 0.1604], ["Ga", 0.8333, 1.0, 0.1604], ["Ga", 0.6667, 0.1667, 0.1604], ["Ga", 0.8333, 0.5, 0.1604], ["Ga", 0.0, 0.8333, 0.1604], ["Ga", 1.0, 0.3333, 0.1604], ["N", 0.0, 0.5, 0.1736], ["N", 0.1667, 0.8333, 0.1736], ["N", 0.0, 0.0, 0.1736], ["N", 0.1667, 0.3333, 0.1736], ["N", 0.3333, 0.6667, 0.1736], ["N", 0.3333, 0.1667, 0.1736], ["N", 0.5, 0.5, 0.1736], ["N", 0.6667, 0.8333, 0.1736], ["N", 0.5, 0.0, 0.1736], ["N", 0.6667, 0.3333, 0.1736], ["N", 0.8333, 0.6667, 0.1736], ["N", 0.8333, 0.1667, 0.1736], ["Ga", 0.0, 0.5, 0.2139], ["Ga", 0.1667, 0.8333, 0.2139], ["Ga", 0.0, 0.0, 0.2139], ["Ga", 0.1667, 0.3333, 0.2139], ["Ga", 0.3333, 0.6667, 0.2139], ["Ga", 0.3333, 0.1667, 0.2139], ["Ga", 0.5, 0.5, 0.2139], ["Ga", 0.6667, 0.8333, 0.2139], ["Ga", 0.5, 0.0, 0.2139], ["Ga", 0.6667, 0.3333, 0.2139], ["Ga", 0.8333, 0.6667, 0.2139], ["Ga", 0.8333, 0.1667, 0.2139], ["N", 0.1667, 0.6667, 0.227], ["N", 0.3333, 1.0, 0.227], ["N", 0.1667, 0.1667, 0.227], ["N", 0.3333, 0.5, 0.227], ["N", 0.5, 0.8333, 0.227], ["N", 0.5, 0.3333, 0.227], ["N", 0.6667, 0.6667, 0.227], ["N", 0.8333, 1.0, 0.227], ["N", 0.6667, 0.1667, 0.227], ["N", 0.8333, 0.5, 0.227], ["N", 0.0, 0.8333, 0.227], ["N", 1.0, 0.3333, 0.227], ["H", 0.3333, 1.0, 0.248], ["H", 0.1667, 0.1667, 0.248], ["H", 0.3333, 0.5, 0.248], ["H", 0.5, 0.8333, 0.248], ["H", 0.6667, 0.6667, 0.248], ["H", 0.6667, 0.1667, 0.248], ["H", 0.8333, 0.5, 0.248], ["H", 0.0, 0.8333, 0.248], ["H", 1.0, 0.3333, 0.248], ["O", 0.0379, 0.9825, 0.7334], ["La", 0.8374, 0.5143, 0.7129], ["La", 0.8588, 0.1712, 0.6861], ["La", 0.8404, 0.8246, 0.6476], ["O", 0.0036, 0.3054, 0.7235], ["La", 0.2505, 0.9291, 0.8088], ["O", 0.1331, 0.0925, 0.8938], ["O", 0.2903, 0.7239, 0.7997], ["O", 0.3208, 0.2775, 0.7633], ["O", 0.437, 0.4025, 0.9036], ["O", 0.2886, 0.3618, 0.8514], ["O", 0.6995, 0.8657, 0.6157], ["O", 0.8938, 0.0015, 0.856], ["O", 0.713, 0.6256, 0.7248], ["La", 0.9961, 0.8562, 0.8689], ["O", 0.1533, 0.0619, 0.823], ["O", 0.9137, 0.4046, 0.6782], ["O", 0.6876, 0.0023, 0.8171], ["La", 0.5201, 0.5275, 0.6947], ["La", 0.626, 0.1798, 0.8264], ["O", 0.7111, 0.3208, 0.7419], ["O", 0.9959, 0.5097, 0.9594], ["O", 0.7244, 0.1947, 0.8702], ["O", 0.2847, 0.7165, 0.9066], ["La", 0.5241, 0.8961, 0.713], ["O", 0.8137, 0.4288, 0.8173], ["La", 0.062, 0.147, 0.9375], ["La", 0.5388, 0.7691, 0.8015], ["O", 0.9942, 0.2679, 0.8048], ["O", 0.545, 0.558, 0.962], ["O", 0.1246, 0.803, 0.963], ["O", 0.5493, 0.003, 0.9609], ["La", 0.6775, 0.955, 0.8719], ["O", 0.5312, 0.5519, 0.8126], ["O", 0.2901, 0.115, 0.9616], ["O", 0.3562, 0.9471, 0.7335], ["La", 0.8981, 0.6384, 0.9449], ["La", 0.1683, 0.1586, 0.6464], ["O", 0.3679, 0.7111, 0.9624], ["O", 0.0319, 0.5007, 0.7689], ["La", 0.2495, 0.6613, 0.752], ["La", 0.5244, 0.8469, 0.6429], ["O", 0.0874, 0.6663, 0.7203], ["La", 0.4673, 0.1965, 0.7448], ["Ca", 0.7541, 0.607, 0.8088], ["O", 0.3084, 0.5274, 0.724], ["O", 0.6112, 0.0551, 0.6735], ["La", 0.2453, 0.5008, 0.6328], ["La", 0.4704, 0.3186, 0.944], ["La", 0.7952, 0.8517, 0.74], ["La", 0.5057, 0.1804, 0.6495], ["La", 0.8036, 0.4586, 0.8676], ["La", 0.0705, 0.2642, 0.8685], ["La", 0.1957, 0.2699, 0.7251], ["La", 0.1471, 0.8898, 0.7061], ["La", 0.1876, 0.8077, 0.6367], ["O", 0.6779, 0.3487, 0.9627], ["La", 0.5242, 0.5599, 0.8646], ["O", 0.8214, 0.441, 0.9132], ["La", 0.8435, 0.4954, 0.6413], ["O", 0.61, 0.7682, 0.6816], ["O", 0.0441, 0.5356, 0.6156], ["O", 0.5303, 0.7896, 0.7531], ["O", 0.5854, 0.7437, 0.9087], ["O", 0.4754, 0.138, 0.9149], ["O", 0.2853, 0.7179, 0.6665], ["O", 0.3948, 0.2764, 0.7068], ["O", 0.4787, 0.0041, 0.6178], ["O", 0.1146, 0.3541, 0.9114], ["O", 0.6716, 0.3152, 0.616], ["Ca", 0.0644, 0.5297, 0.9107], ["O", 0.387, 0.9927, 0.8484], ["O", 0.332, 0.7203, 0.6116], ["O", 0.3464, 0.1777, 0.6169], ["O", 0.4874, 0.7444, 0.8508], ["O", 0.8438, 0.6712, 0.6149], ["O", 0.7528, 0.0442, 0.7276], ["O", 0.268, 0.0037, 0.6648], ["O", 0.914, 0.9176, 0.9632], ["O", 0.9568, 0.0384, 0.6718], ["O", 0.8629, 0.1575, 0.9625], ["La", 0.3579, 0.5553, 0.9298], ["O", 0.7732, 0.6563, 0.8552], ["La", 0.9285, 0.0359, 0.81], ["La", 0.7305, 0.2152, 0.9301], ["O", 0.4507, 0.1507, 0.7942], ["O", 0.0013, 0.7234, 0.9046], ["O", 0.0399, 0.4739, 0.864], ["O", 0.2061, 0.3656, 0.6731], ["La", 0.3261, 0.8988, 0.9375], ["Ca", 0.2908, 0.7545, 0.8613], ["Ca", 0.1412, 0.5186, 0.6937], ["O", 0.1211, 0.2862, 0.6129], ["O", 0.6696, 0.4574, 0.6756], ["O", 0.4573, 0.5241, 0.6186], ["O", 0.7923, 0.8156, 0.7878], ["La", 0.6839, 0.8743, 0.9463], ["O", 0.0246, 0.9718, 0.6166], ["La", 0.0567, 0.5141, 0.816], ["O", 0.2322, 0.3469, 0.9623], ["La", 0.3678, 0.1773, 0.8772], ["La", 0.3614, 0.3097, 0.8094], ["La", 0.8744, 0.2717, 0.761], ["O", 0.7965, 0.0378, 0.9139], ["O", 0.993, 0.7393, 0.6675], ["O", 0.5491, 0.3347, 0.8494], ["O", 0.0886, 0.7522, 0.8374]]}, "structure_after_r2scan": {"lattice_angstrom": [[9.567, 5.524, 0.0], [-9.567, 5.524, 0.0], [0.0, 0.0, 48.577]], "sites_fractional": [["Ga", 0.0042, 0.5059, 0.5785], ["Ga", 0.1653, 0.8361, 0.5675], ["Ga", 0.0062, 0.9996, 0.5801], ["Ga", 0.1598, 0.3246, 0.5766], ["Ga", 0.3368, 0.6766, 0.5755], ["Ga", 0.3371, 0.174, 0.5799], ["Ga", 0.4949, 0.5063, 0.5823], ["Ga", 0.6718, 0.837, 0.5787], ["Ga", 0.497, 0.9999, 0.5804], ["Ga", 0.6653, 0.3337, 0.5792], ["Ga", 0.8296, 0.665, 0.5778], ["Ga", 0.833, 0.1675, 0.5714], ["N", 0.1662, 0.6691, 0.5621], ["N", 0.3351, 0.0048, 0.5646], ["N", 0.1684, 0.1634, 0.5641], ["N", 0.3263, 0.5004, 0.565], ["N", 0.5077, 0.8417, 0.5642], ["N", 0.5022, 0.3414, 0.5659], ["N", 0.6635, 0.6674, 0.5652], ["N", 0.8412, 0.0036, 0.5648], ["N", 0.6634, 0.1648, 0.5648], ["N", 0.834, 0.4991, 0.5649], ["N", 0.9957, 0.8321, 0.5632], ["N", 0.9979, 0.3366, 0.5638], ["Ga", 0.1664, 0.6644, 0.5226], ["Ga", 0.3369, 0.0042, 0.5238], ["Ga", 0.1672, 0.1656, 0.5246], ["Ga", 0.3335, 0.4996, 0.525], ["Ga", 0.5021, 0.8354, 0.5245], ["Ga", 0.5005, 0.3359, 0.5257], ["Ga", 0.6647, 0.6655, 0.5252], ["Ga", 0.8344, 0.9987, 0.5242], ["Ga", 0.6646, 0.1667, 0.5242], ["Ga", 0.8332, 0.4996, 0.525], ["Ga", 0.9963, 0.833, 0.5232], ["Ga", 0.0013, 0.3353, 0.5236], ["N", 0.0, 0.5, 0.5109], ["N", 0.1667, 0.8333, 0.5109], ["N", 0.0, 0.0, 0.5109], ["N", 0.1667, 0.3333, 0.5109], ["N", 0.3333, 0.6667, 0.5109], ["N", 0.3333, 0.1667, 0.5109], ["N", 0.5, 0.5, 0.5109], ["N", 0.6667, 0.8333, 0.5109], ["N", 0.5, 0.0, 0.5109], ["N", 0.6667, 0.3333, 0.5109], ["N", 0.8333, 0.6667, 0.5109], ["N", 0.8333, 0.1667, 0.5109], ["Ga", 0.0, 0.5, 0.4707], ["Ga", 0.1667, 0.8333, 0.4707], ["Ga", 0.0, 0.0, 0.4707], ["Ga", 0.1667, 0.3333, 0.4707], ["Ga", 0.3333, 0.6667, 0.4707], ["Ga", 0.3333, 0.1667, 0.4707], ["Ga", 0.5, 0.5, 0.4707], ["Ga", 0.6667, 0.8333, 0.4707], ["Ga", 0.5, 0.0, 0.4707], ["Ga", 0.6667, 0.3333, 0.4707], ["Ga", 0.8333, 0.6667, 0.4707], ["Ga", 0.8333, 0.1667, 0.4707], ["N", 0.1667, 0.6667, 0.4575], ["N", 0.3333, 1.0, 0.4575], ["N", 0.1667, 0.1667, 0.4575], ["N", 0.3333, 0.5, 0.4575], ["N", 0.5, 0.8333, 0.4575], ["N", 0.5, 0.3333, 0.4575], ["N", 0.6667, 0.6667, 0.4575], ["N", 0.8333, 1.0, 0.4575], ["N", 0.6667, 0.1667, 0.4575], ["N", 0.8333, 0.5, 0.4575], ["N", 0.0, 0.8333, 0.4575], ["N", 1.0, 0.3333, 0.4575], ["Ga", 0.1667, 0.6667, 0.4172], ["Ga", 0.3333, 1.0, 0.4172], ["Ga", 0.1667, 0.1667, 0.4172], ["Ga", 0.3333, 0.5, 0.4172], ["Ga", 0.5, 0.8333, 0.4172], ["Ga", 0.5, 0.3333, 0.4172], ["Ga", 0.6667, 0.6667, 0.4172], ["Ga", 0.8333, 1.0, 0.4172], ["Ga", 0.6667, 0.1667, 0.4172], ["Ga", 0.8333, 0.5, 0.4172], ["Ga", 0.0, 0.8333, 0.4172], ["Ga", 1.0, 0.3333, 0.4172], ["N", 0.0, 0.5, 0.404], ["N", 0.1667, 0.8333, 0.404], ["N", 0.0, 0.0, 0.404], ["N", 0.1667, 0.3333, 0.404], ["N", 0.3333, 0.6667, 0.404], ["N", 0.3333, 0.1667, 0.404], ["N", 0.5, 0.5, 0.404], ["N", 0.6667, 0.8333, 0.404], ["N", 0.5, 0.0, 0.404], ["N", 0.6667, 0.3333, 0.404], ["N", 0.8333, 0.6667, 0.404], ["N", 0.8333, 0.1667, 0.404], ["Ga", 0.0, 0.5, 0.3637], ["Ga", 0.1667, 0.8333, 0.3637], ["Ga", 0.0, 0.0, 0.3637], ["Ga", 0.1667, 0.3333, 0.3637], ["Ga", 0.3333, 0.6667, 0.3637], ["Ga", 0.3333, 0.1667, 0.3637], ["Ga", 0.5, 0.5, 0.3637], ["Ga", 0.6667, 0.8333, 0.3637], ["Ga", 0.5, 0.0, 0.3637], ["Ga", 0.6667, 0.3333, 0.3637], ["Ga", 0.8333, 0.6667, 0.3637], ["Ga", 0.8333, 0.1667, 0.3637], ["N", 0.1667, 0.6667, 0.3505], ["N", 0.3333, 1.0, 0.3505], ["N", 0.1667, 0.1667, 0.3505], ["N", 0.3333, 0.5, 0.3505], ["N", 0.5, 0.8333, 0.3505], ["N", 0.5, 0.3333, 0.3505], ["N", 0.6667, 0.6667, 0.3505], ["N", 0.8333, 1.0, 0.3505], ["N", 0.6667, 0.1667, 0.3505], ["N", 0.8333, 0.5, 0.3505], ["N", 0.0, 0.8333, 0.3505], ["N", 1.0, 0.3333, 0.3505], ["H", 0.3333, 1.0, 0.3296], ["H", 0.1667, 0.1667, 0.3296], ["H", 0.3333, 0.5, 0.3296], ["H", 0.5, 0.8333, 0.3296], ["H", 0.6667, 0.6667, 0.3296], ["H", 0.6667, 0.1667, 0.3296], ["H", 0.8333, 0.5, 0.3296], ["H", 0.0, 0.8333, 0.3296], ["H", 1.0, 0.3333, 0.3296], ["Ga", 0.0072, 0.5002, 0.9963], ["Ga", 0.1642, 0.8271, 0.9994], ["Ga", 0.9859, 0.984, 0.9981], ["Ga", 0.1764, 0.3352, 0.9982], ["Ga", 0.3363, 0.6699, 0.9987], ["Ga", 0.3186, 0.1503, 0.9987], ["Ga", 0.5014, 0.5061, 0.9981], ["Ga", 0.668, 0.8346, 0.011], ["Ga", 0.511, 0.0034, 0.998], ["Ga", 0.6665, 0.3322, 0.9995], ["Ga", 0.8352, 0.6665, 0.0098], ["Ga", 0.8409, 0.1714, 0.9986], ["N", 0.1682, 0.6639, 0.013], ["N", 0.3369, 0.9936, 0.0123], ["N", 0.1553, 0.1562, 0.0122], ["N", 0.3381, 0.5047, 0.0131], ["N", 0.5012, 0.8351, 0.0144], ["N", 0.4932, 0.3301, 0.0111], ["N", 0.6673, 0.6657, 0.0154], ["N", 0.8343, 0.0023, 0.0147], ["N", 0.6727, 0.1696, 0.013], ["N", 0.8362, 0.4988, 0.0131], ["N", 0.0024, 0.8331, 0.0149], ["N", 0.0084, 0.3371, 0.012], ["Ga", 0.1663, 0.6656, 0.0526], ["Ga", 0.3343, 0.9995, 0.0524], ["Ga", 0.1654, 0.1661, 0.0523], ["Ga", 0.3332, 0.5005, 0.0527], ["Ga", 0.496, 0.8336, 0.0544], ["Ga", 0.498, 0.3322, 0.0519], ["Ga", 0.6643, 0.6637, 0.0559], ["Ga", 0.8374, 0.0045, 0.0545], ["Ga", 0.6674, 0.1663, 0.0528], ["Ga", 0.8343, 0.4962, 0.0538], ["Ga", 0.0037, 0.8368, 0.0546], ["Ga", 0.0023, 0.3348, 0.0521], ["N", 0.0, 0.5, 0.0666], ["N", 0.1667, 0.8333, 0.0666], ["N", 0.0, 0.0, 0.0666], ["N", 0.1667, 0.3333, 0.0666], ["N", 0.3333, 0.6667, 0.0666], ["N", 0.3333, 0.1667, 0.0666], ["N", 0.5, 0.5, 0.0666], ["N", 0.6667, 0.8333, 0.0666], ["N", 0.5, 0.0, 0.0666], ["N", 0.6667, 0.3333, 0.0666], ["N", 0.8333, 0.6667, 0.0666], ["N", 0.8333, 0.1667, 0.0666], ["Ga", 0.0, 0.5, 0.1069], ["Ga", 0.1667, 0.8333, 0.1069], ["Ga", 0.0, 0.0, 0.1069], ["Ga", 0.1667, 0.3333, 0.1069], ["Ga", 0.3333, 0.6667, 0.1069], ["Ga", 0.3333, 0.1667, 0.1069], ["Ga", 0.5, 0.5, 0.1069], ["Ga", 0.6667, 0.8333, 0.1069], ["Ga", 0.5, 0.0, 0.1069], ["Ga", 0.6667, 0.3333, 0.1069], ["Ga", 0.8333, 0.6667, 0.1069], ["Ga", 0.8333, 0.1667, 0.1069], ["N", 0.1667, 0.6667, 0.1201], ["N", 0.3333, 1.0, 0.1201], ["N", 0.1667, 0.1667, 0.1201], ["N", 0.3333, 0.5, 0.1201], ["N", 0.5, 0.8333, 0.1201], ["N", 0.5, 0.3333, 0.1201], ["N", 0.6667, 0.6667, 0.1201], ["N", 0.8333, 1.0, 0.1201], ["N", 0.6667, 0.1667, 0.1201], ["N", 0.8333, 0.5, 0.1201], ["N", 0.0, 0.8333, 0.1201], ["N", 1.0, 0.3333, 0.1201], ["Ga", 0.1667, 0.6667, 0.1604], ["Ga", 0.3333, 1.0, 0.1604], ["Ga", 0.1667, 0.1667, 0.1604], ["Ga", 0.3333, 0.5, 0.1604], ["Ga", 0.5, 0.8333, 0.1604], ["Ga", 0.5, 0.3333, 0.1604], ["Ga", 0.6667, 0.6667, 0.1604], ["Ga", 0.8333, 1.0, 0.1604], ["Ga", 0.6667, 0.1667, 0.1604], ["Ga", 0.8333, 0.5, 0.1604], ["Ga", 0.0, 0.8333, 0.1604], ["Ga", 1.0, 0.3333, 0.1604], ["N", 0.0, 0.5, 0.1736], ["N", 0.1667, 0.8333, 0.1736], ["N", 0.0, 0.0, 0.1736], ["N", 0.1667, 0.3333, 0.1736], ["N", 0.3333, 0.6667, 0.1736], ["N", 0.3333, 0.1667, 0.1736], ["N", 0.5, 0.5, 0.1736], ["N", 0.6667, 0.8333, 0.1736], ["N", 0.5, 0.0, 0.1736], ["N", 0.6667, 0.3333, 0.1736], ["N", 0.8333, 0.6667, 0.1736], ["N", 0.8333, 0.1667, 0.1736], ["Ga", 0.0, 0.5, 0.2139], ["Ga", 0.1667, 0.8333, 0.2139], ["Ga", 0.0, 0.0, 0.2139], ["Ga", 0.1667, 0.3333, 0.2139], ["Ga", 0.3333, 0.6667, 0.2139], ["Ga", 0.3333, 0.1667, 0.2139], ["Ga", 0.5, 0.5, 0.2139], ["Ga", 0.6667, 0.8333, 0.2139], ["Ga", 0.5, 0.0, 0.2139], ["Ga", 0.6667, 0.3333, 0.2139], ["Ga", 0.8333, 0.6667, 0.2139], ["Ga", 0.8333, 0.1667, 0.2139], ["N", 0.1667, 0.6667, 0.227], ["N", 0.3333, 1.0, 0.227], ["N", 0.1667, 0.1667, 0.227], ["N", 0.3333, 0.5, 0.227], ["N", 0.5, 0.8333, 0.227], ["N", 0.5, 0.3333, 0.227], ["N", 0.6667, 0.6667, 0.227], ["N", 0.8333, 1.0, 0.227], ["N", 0.6667, 0.1667, 0.227], ["N", 0.8333, 0.5, 0.227], ["N", 0.0, 0.8333, 0.227], ["N", 1.0, 0.3333, 0.227], ["H", 0.3333, 1.0, 0.248], ["H", 0.1667, 0.1667, 0.248], ["H", 0.3333, 0.5, 0.248], ["H", 0.5, 0.8333, 0.248], ["H", 0.6667, 0.6667, 0.248], ["H", 0.6667, 0.1667, 0.248], ["H", 0.8333, 0.5, 0.248], ["H", 0.0, 0.8333, 0.248], ["H", 1.0, 0.3333, 0.248], ["O", 0.038, 0.9821, 0.733], ["La", 0.8339, 0.5061, 0.714], ["La", 0.8547, 0.1674, 0.6866], ["La", 0.8361, 0.8209, 0.6482], ["O", 0.0012, 0.3045, 0.7234], ["La", 0.2497, 0.9247, 0.809], ["O", 0.13, 0.0895, 0.8942], ["O", 0.2863, 0.7172, 0.7994], ["O", 0.3191, 0.2761, 0.7627], ["O", 0.4354, 0.3995, 0.9037], ["O", 0.2873, 0.3583, 0.8514], ["O", 0.6988, 0.8681, 0.6156], ["O", 0.8911, 0.9983, 0.8558], ["O", 0.7182, 0.6269, 0.7247], ["La", 0.9955, 0.8554, 0.8678], ["O", 0.15, 0.054, 0.8246], ["O", 0.9098, 0.4005, 0.6781], ["O", 0.6876, 0.001, 0.8166], ["La", 0.5198, 0.5275, 0.6963], ["La", 0.6243, 0.178, 0.8257], ["O", 0.7042, 0.3107, 0.7422], ["O", 0.9964, 0.5089, 0.9593], ["O", 0.7201, 0.1917, 0.8701], ["O", 0.2829, 0.7119, 0.9065], ["La", 0.5225, 0.8931, 0.7135], ["O", 0.8108, 0.4251, 0.8171], ["La", 0.0566, 0.1448, 0.9365], ["La", 0.5365, 0.7654, 0.8013], ["O", 0.9966, 0.2663, 0.8051], ["O", 0.5456, 0.5553, 0.9619], ["O", 0.123, 0.8021, 0.9631], ["O", 0.5452, 0.0008, 0.9608], ["La", 0.6748, 0.953, 0.8708], ["O", 0.5273, 0.5479, 0.8123], ["O", 0.2882, 0.1117, 0.962], ["O", 0.3506, 0.9398, 0.7334], ["La", 0.8946, 0.6352, 0.944], ["La", 0.165, 0.1555, 0.6469], ["O", 0.3685, 0.7082, 0.9622], ["O", 0.0254, 0.4965, 0.7685], ["La", 0.2455, 0.6573, 0.7516], ["La", 0.523, 0.8481, 0.6432], ["O", 0.0834, 0.6627, 0.7198], ["La", 0.4603, 0.1887, 0.7447], ["Ca", 0.7496, 0.6028, 0.8085], ["O", 0.3072, 0.5249, 0.7233], ["O", 0.607, 0.0541, 0.6737], ["La", 0.2468, 0.502, 0.6333], ["La", 0.4676, 0.3142, 0.9436], ["La", 0.7953, 0.8501, 0.7402], ["La", 0.5043, 0.1809, 0.6505], ["La", 0.8022, 0.4564, 0.8669], ["La", 0.068, 0.2611, 0.8676], ["La", 0.193, 0.2655, 0.7246], ["La", 0.1445, 0.8863, 0.7059], ["La", 0.1855, 0.8066, 0.6368], ["O", 0.6765, 0.3465, 0.9624], ["La", 0.5222, 0.5568, 0.864], ["O", 0.8183, 0.4381, 0.913], ["La", 0.8428, 0.4953, 0.6421], ["O", 0.61, 0.7671, 0.6809], ["O", 0.0427, 0.5345, 0.6154], ["O", 0.5272, 0.7838, 0.753], ["O", 0.5815, 0.737, 0.9088], ["O", 0.4707, 0.1329, 0.915], ["O", 0.2814, 0.7119, 0.6659], ["O", 0.3912, 0.2699, 0.7059], ["O", 0.478, 0.0057, 0.6178], ["O", 0.1101, 0.3504, 0.9111], ["O", 0.6733, 0.3144, 0.6162], ["Ca", 0.0611, 0.5263, 0.9101], ["O", 0.387, 0.9893, 0.8484], ["O", 0.3315, 0.7218, 0.6112], ["O", 0.3474, 0.1828, 0.617], ["O", 0.4856, 0.7421, 0.8507], ["O", 0.8376, 0.6678, 0.6147], ["O", 0.7507, 0.0403, 0.7279], ["O", 0.2673, 0.0027, 0.6644], ["O", 0.9092, 0.914, 0.9636], ["O", 0.9534, 0.0345, 0.6716], ["O", 0.8595, 0.1559, 0.9622], ["La", 0.3531, 0.5502, 0.9292], ["O", 0.7718, 0.6545, 0.8548], ["La", 0.9269, 0.0326, 0.8099], ["La", 0.7254, 0.2102, 0.9289], ["O", 0.4463, 0.1472, 0.7941], ["O", 0.0024, 0.7244, 0.9048], ["O", 0.038, 0.47, 0.8638], ["O", 0.2027, 0.3622, 0.6724], ["La", 0.3218, 0.8952, 0.9367], ["Ca", 0.2881, 0.7494, 0.861], ["Ca", 0.1372, 0.5134, 0.6936], ["O", 0.1202, 0.2868, 0.613], ["O", 0.6669, 0.4551, 0.6756], ["O", 0.459, 0.5304, 0.6179], ["O", 0.7904, 0.8124, 0.7879], ["La", 0.6774, 0.8675, 0.9455], ["O", 0.0242, 0.9692, 0.6163], ["La", 0.0547, 0.5118, 0.8155], ["O", 0.2309, 0.3443, 0.9622], ["La", 0.365, 0.1744, 0.8764], ["La", 0.3582, 0.3061, 0.8089], ["La", 0.8706, 0.2657, 0.7613], ["O", 0.7917, 0.0327, 0.9136], ["O", 0.9908, 0.7374, 0.6665], ["O", 0.5468, 0.333, 0.8488], ["O", 0.0879, 0.7469, 0.8379]]}, "definitions": "The barrier for holes is the channel's valence edge less the insulator's, and that for electrons is the insulator's conduction edge less the channel's. By our own rule, the glass's valence edge passes over one filled level for every 20 anions, which in oxides usually puts it 0.2 to 0.7 eV under the highest, and with nitrogen can put it further. Its conduction edge passes over up to as many empty levels that are spread over fewer than ten atoms.", "run_times": ["r²SCAN and HSE06 on the channel's crystal (4 atoms): 11 s on 16 vCPUs (Intel Xeon).", "melt, quench and vibrations of the glass with PET-MAD, 6 runs (93 atoms): 1,670 to 1,795 s each on 4 vCPUs (AMD EPYC).", "r²SCAN relaxation of the glass in the DFT code, 6 runs (93 atoms): 299 to 1,258 s each on 16 vCPUs (AMD EPYC, Intel Xeon).", "levels of the glass in the DFT code, once with HSE06 and twice with dielectric-dependent PBE0, 6 runs (93 atoms): 325 to 815 s each on 16 vCPUs (AMD EPYC, Intel Xeon).", "melt and quench of the insulator on the channel with PET-MAD, 10 runs (275 atoms): 1,062 to 3,047 s each on 16 vCPUs (AMD EPYC).", "r²SCAN relaxation of the stack in the DFT code, 10 runs (365 atoms): 482 to 2,438 s each on 16 vCPUs (AMD EPYC, Intel Xeon)."]}